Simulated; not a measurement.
{"formula": "VIrAl2", "space_group": "P4/mmm", "property": "optical response and colour of a metal", "method": {"name": "r²SCAN", "program": "dft", "known_error": "In our tests on 21 metals, its reflectance near 633 nm missed the measured one by 4 percentage points in the median, but by 19 to 28 in copper, TiN and AuAl₂, and in an earlier test by 38 in VN."}, "notes": ["The spectrum is that of independent particles, without local fields or spin–orbit coupling. The free electrons' damping isn't calculated, but taken as 0.1 eV. The transitions between bands are smeared by 0.1 eV, and their lifetimes, which would smooth peaks and dips, are left out.", "A reflectance is a flat surface's at normal incidence, and the colour is that of its mirror reflection in daylight. They and ε are means over polarisations. The film is free-standing and has that mean ε, and the sunlight is AM1.5G. The sphere is far smaller than the wavelength, and a value for a range is a mean over photon energy. The dip is the lowest clear local minimum from 390 to 750 nm, and its place is only rough.", "These are the figures of the magnetic order that is given, and can change much with that order. The plasma energy and colour can be far off if the moments are false.", "The lowest plasmon is taken as the first energy at which ε₁ rises through zero with an ε₂ under 2, or under 5 if that zero is sharp. The strongest peak of energy loss can lie far higher. Over 8 eV ε₁ often grazes zero, so the plasmon can be many eV wide, and another zero could have counted. Its energy hasn't been tested against measurement."], "caution": "The crystal's structure or ground state is in some doubt; see the notes after the results.", "structure": {"cell": {"a": 2.948, "c": 6.512}, "sites": [["V", "1a", 0, 0, 0], ["Ir", "1b", 0, 0, 0.5], ["Al", "2h", 0.5, 0.5, 0.2669]], "relaxed_in": "r²SCAN", "starting_structure": "a calculated one from the Alexandria database"}, "values": {"unscreened_plasma_energy_of_free_electrons_eV": 2.75, "least_unscreened_plasma_energy_over_polarisations_eV": 2.04, "polarisation_of_plasmon_and_onset": "across c", "lowest_plasmon_eV": 21.66, "interband_onset_eV": null, "reflectance_percent": {"450 nm": 49, "550 nm": 56, "633 nm": 62, "650 nm": 62}, "permittivity_at_633_nm": {"ε1": 0.35, "ε2": 34}, "dip_in_reflectance": {"wavelength_nm": 480, "reflectance_percent": 47}, "interband_ε2": {"0.5 eV": 11, "0.75 eV": 20, "1 eV": 21, "1.25 eV": 22, "1.5 eV": 24, "2 eV": 32, "3 eV": 16, "5 eV": 7.8}, "colour_CIELAB": {"L*": 80, "a*": 5, "b*": 7, "C*": 8}, "sunlight_absorbed_by_an_opaque_piece_percent": 47, "daylight_through_a_10_nm_film_percent": 21, "width_of_hyperbolic_range_eV": 0.04, "absorption_of_a_small_sphere_in_water_um2_per_um3": {"400 to 700 nm": 13, "700 to 1350 nm": 2.8}, "mean_interband_ε2_from_800_to_2500_nm": 20}, "ground_state": {"method": "r²SCAN", "program": "dft", "energy_above_hull_meV_per_atom": 119, "magnetic_order": "antiferromagnetic"}, "notes_on_the_results": {"notes": ["The free electrons' plasma energy is 2.75 eV (3.0 across c and 2.0 along c). The plasmon is given for light polarised across c, where the crystal conducts best. That polarisation's ε₁ first rises through zero at 0.54 eV, but with an ε₂ of 16 that is too damped to count as a plasmon. The lowest zero that is sharp, or has little loss, is the plasmon at 21.66 eV.", "Up to 8 eV, the mean ε₂ of the transitions between bands has a local peak of 40 at 1.8 eV. For light polarised across c, the ε₂ of the transitions between bands is already over 1 at 0.3 eV, the lowest energy that is looked at, so no onset is given. A clear window, in which it stays under 1 just above the plasmon, is looked for only where the plasmon lies under 5 eV.", "At 633 nm, by axis, ε is 3.1 + 33i across c and −5.1 + 36i along c. Depending on the polarisation, it reflects 60% across c and 65% along c, a contrast of 5 points.", "The absorption of a small sphere of it in water has no strong, clear peak between 0.5 and 5 eV, but rises to 52 μm² per μm³ by 5 eV. The sphere's plasmon needs ε₁ near −3.5 and a small ε₂.", "From 4.14 eV to 5.92 eV, ε₁ is negative for one polarisation and positive for another, and that is the widest of several such stretches. But to count as hyperbolic it has to be larger in size than ε₂ in both, and no such range is 0.05 eV wide. Within that stretch it comes nearest at 4.67 eV, where ε is 1.9 + 7.1i across c and −1.9 + 7.4i along c.", "The remaining notes are on the crystal's structure and ground state.", "Only some starts reach its moments, and DFT often gives such a metal moments that the real one lacks, so this one's may not be real."]}, "run_times": {"this_property": ["r²SCAN single point with independent-particle optics (8 atoms, 800 k-points, 56 empty bands, k·p interpolation between the k-points, spin-polarised): 44 min on 4 vCPUs (Intel Xeon)."]}}